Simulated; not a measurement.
{"formula": "NbIr", "space_group": "P4/mmm", "property": "surface energy and work function", "of": {"face": "(0 0 1)", "terminations": ["Ir, with Nb at 1.93 Å beneath it as cut", "Nb, with Ir at 1.94 Å beneath it as cut"]}, "method": {"name": "r²SCAN on a slab", "program": "dft", "known_error": "In our r²SCAN tests, work functions were 0.2 eV too low on average and up to 0.7 (37 faces of 16 crystals), and five elements' mean surface energies within 21% of measurement; compounds' are untested."}, "notes": ["The surface stress is rough: in our test on one face of a metal, it went from 0.8 to 1.9 N/m with the mesh and the thickness.", "The cut breaks 48.9 Nb–Ir (2.80 Å) bonds per nm², for the two new faces together.", "The slab's two sides differ, so its energy and stress are their means, and any pair of numbers is in the order of the terminations.", "The slab is bare and stoichiometric. A learned potential (PET-OMat) chose its cut and starting positions, from which r²SCAN relaxed it, with its middle held. A reconstruction may have been missed, and no other thickness was tried.", "The values leave out spin–orbit coupling."], "structure": {"cell": {"a": 2.861, "c": 3.869}, "sites": [["Nb", "1a", 0, 0, 0], ["Ir", "1d", 0.5, 0.5, 0.5]], "relaxed_in": "r²SCAN", "starting_structure": "a measured one from the Crystallography Open Database", "slab": {"atoms": 8, "thickness_A": 15.5, "surface_cell": {"a": 2.86, "b": 2.86, "gamma": 90.0}}}, "values": {"mean_surface_energy_J_per_m2": 3.2, "work_function_eV": [4.59, 4.77], "mean_tensile_surface_stress_averaged_over_directions_N_per_m": 2.6, "outer_atoms_move_out_from_slab_middle_A": [{"Ir": -0.15}, {"Nb": -0.06}]}, "ground_state": {"method": "r²SCAN", "program": "dft", "energy_above_hull_meV_per_atom": 0, "magnetic_order": "none"}, "notes_on_the_results": {"notes": ["Another cut of this face gives 3.0 J/m²."]}, "run_times": {"this_property": ["The learned potential PET-OMat, first guess at the structure, which DFT may not use (2 atoms): 12 s on 4 vCPUs (Intel Xeon).", "The learned potential PET-OMat, screening and relaxations of candidate slabs, 3 runs (at most 112 atoms): from 19 s (1 face) to 65 s (12 faces) on 16 vCPUs (AMD EPYC), summing to 1.7 min.", "r²SCAN relaxation in a fixed cell, 4 runs (cell with vacuum): from 25 s (10 atoms, 130 k-points, 3 steps) to 83 s (20 atoms, 65 k-points, 5 steps) on 16 vCPUs (AMD EPYC), summing to 4.0 min.", "r²SCAN relaxation in a fixed cell (8 atoms, 169 k-points, cell with vacuum, 3 steps): 57 s on 4 vCPUs (AMD EPYC).", "r²SCAN single point, 3 runs (cell with vacuum): from 17 s (14 atoms, 228 k-points) to 31 s (16 atoms, 190 k-points) on 16 vCPUs (AMD EPYC), summing to 72 s.", "r²SCAN single point, 7 runs: from 6 s (2 atoms, 6,137 k-points) to 55 s (10 atoms, 266 k-points, cell with vacuum) on 4 vCPUs, summing to 2.8 min.", "Together these used 2.1 vCPU-hours.", "These runs were for 5 cuts of its faces together."]}}